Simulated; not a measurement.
{"material": "amorphous SiO₂/largely crystalline HfO₂ with an oxide layer of Dy, at 10.9×10¹⁴ cations/cm²", "family": "thinner and thicker dipole layers between amorphous silica and largely crystalline hafnia", "design": {"dopant": "Dy", "codopant": null, "share": 50, "cations": 12}, "added_cations_1e14_per_cm2": {"Dy": 10.88}, "method": "Learned potentials made this structure. NEP89 quenched the two films, and PET-MAD relaxed them, and then, with every mass set to 25 u, melted the middle of the stack at 5000 K, held it at 3200 K for 4.5 ps, cooled it to 1400 K in 9 ps and then to 100 K, and relaxed it. r²SCAN in our DFT code at 500 eV (PAW, Γ point, dipole correction) then relaxed it for up to 12 steps, towards 0.12 eV/Å. Atoms tagged 0 stayed where the potentials put them, and those tagged 2 moved as one body. The undoped stacks' and crystalline oxides' values were calculated beforehand in our DFT code, with the same PAW files. A threshold shift is the vacuum step of a blank, which is the same stack with a layer of HfO₂, less this stack's. The learned potential is poor for open 4f shells, so it melted Y in place of Dy, and only the DFT relaxation tells the two apart. There Dy is trivalent, with its 4f electrons held in the core, so their levels are left out of the gap. The blank's layer has as many cations as this one. What HSE06 adds to the blank is taken from a blank with eight. No cell was tested for whether bonds still join the silica to the hafnia.", "check_against_measurements": "At this dose the method failed its check. With La, Al and Y, mean shifts from the blank were 0.37 V off, where predicting no shift gives 0.29, though the three came out in the measured order. From the stack with no layer, which wasn't the check's zero, they were 0.20 V off. The measured values were interpolated or scaled from other doses, and the other elements and quantities are unchecked at this one. Measured with Dy alone, in other stacks: about −0.25 V from a 1 nm cap, of which an unknown share reached the interface (Van Elshocht et al., Journal of Vacuum Science and Technology B 27, 209, 2009).", "limits": "There is no silicon channel, gate metal or fixed charge, and the layer was put at the interface by hand. The potentials have no explicit long-range electrostatics. PET-MAD's energies favour large dipoles more than r²SCAN's do, so it probably exaggerates differences between layers. The slab's free faces can set its gap. The melt's height is fixed by an assumed volume for each oxide, which the added thickness mostly repeats.", "note": "This is one small glass. Its step scatters from glass to glass by 0.6 to 1.2 V, depending on the layer, so only the mean of many is a prediction. A state's shares are as our DFT code divides it among the atoms, and another division would give other shares.", "caution": "Some of these results are doubtful; see the notes after them.", "zero_of_the_shifts": "The blank only adds HfO₂ to HfO₂, which should shift nothing, yet its vacuum step lies 0.41 ± 0.05 V from that of the stack with no layer, for an unknown cause. So the zero of these shifts is unsure by about that much, and those from the blank were mostly more negative than the measured ones.", "threshold_shift_of_all_cells_V": {"mean": -0.648, "standard_error": 0.07, "cells": 127, "mean_from_the_stack_with_no_layer": -0.243}, "r2SCAN": {"vacuum_step_hafnia_less_silica_eV": -1.742, "slab_gap_eV": 3.469, "highest_filled_state_shares": {"O": 0.93, "Si": 0.01, "Hf": 0.02, "Dy": 0.04}, "lowest_empty_state_shares": {"O": 0.39, "Si": 0.0, "Hf": 0.61, "Dy": 0.0}, "threshold_shift_V": -0.234, "largest_force_left_eV_per_angstrom": 0.119, "dopants": {"Dy": {"effective_coordination_number": 5.22, "oxygen_bond_angstrom": 2.258, "share_of_its_oxygens_on_Si": 0.5, "share_of_its_oxygens_on_Hf": 0.32}}, "Si_O_Si_bridges": 40, "oxygens_on_one_Si": 16, "O_O_bonds": 0}, "structure_from_the_learned_potentials": {"cell_angstrom": [10.5, 10.5, 31.0], "elements": "O O Si O Si O O O O O Si Si O O O O O O O Si O O Si O O O O O Si O O O O Si O Si O Si O O Si O O O Si O O O Si O Si Si Si Si Si O O O O O O O O O Si Si Si Si O Si O Si Hf O O O Hf Hf O O O O O O Hf Hf O O O O O O O O O O O O O O O Hf Hf O O Hf Hf O O Hf Hf O O O Hf O O Hf Hf Hf O Hf O O O O O Hf O O Hf Hf O Hf O O O O Hf Hf O O Hf Hf O O O O O O O O O O Dy O Dy Dy O Dy Dy Dy O O O O Dy O Dy Dy Dy O Dy Dy", "tags": "000100110111100000111011001101010000010101100100101111111100111110000000112212212121222121111221222222112111122221221122112121122211211112121112111111111111111111111111111111", "positions_angstrom": [[3.497, 2.172, 6.573], [4.709, 10.22, 8.9], [0.591, 2.062, 8.935], [7.381, 2.58, 9.52], [2.102, 1.363, 6.583], [1.678, 7.81, 5.475], [0.751, 1.903, 10.558], [4.134, 4.924, 13.087], [9.574, 1.588, 8.591], [0.321, 10.322, 12.44], [6.006, 3.402, 9.478], [10.215, 6.204, 12.452], [5.24, 3.842, 10.822], [1.025, 2.388, 5.918], [9.637, 4.157, 6.666], [4.038, 8.484, 6.127], [7.383, 0.137, 8.542], [5.687, 0.768, 6.733], [4.786, 8.584, 10.852], [4.868, 5.164, 11.666], [10.323, 6.194, 10.788], [10.448, 8.305, 9.208], [4.798, 10.212, 10.534], [8.564, 5.906, 12.668], [1.365, 6.654, 7.856], [8.922, 6.267, 8.287], [8.138, 7.501, 10.6], [2.33, 7.967, 10.14], [2.509, 8.99, 6.233], [3.61, 10.135, 13.693], [2.26, 10.498, 5.708], [7.323, 2.744, 12.279], [4.19, 7.248, 8.504], [8.236, 1.189, 9.41], [9.948, 6.637, 5.94], [6.011, 10.142, 7.874], [7.526, 5.428, 6.246], [3.875, 7.476, 10.078], [5.747, 3.474, 6.648], [4.633, 2.065, 13.293], [4.978, 2.168, 7.188], [10.455, 7.659, 13.121], [0.326, 4.958, 13.249], [4.911, 2.234, 8.831], [9.001, 5.64, 6.795], [7.19, 8.13, 13.136], [5.216, 6.1, 6.608], [1.629, 1.094, 8.132], [0.602, 1.384, 12.121], [0.963, 3.523, 8.295], [4.819, 7.866, 17.688], [9.439, 7.048, 9.67], [7.313, 1.168, 12.013], [3.81, 5.95, 14.366], [7.468, 6.985, 12.032], [3.859, 6.044, 10.773], [4.439, 6.284, 17.961], [3.284, 7.414, 13.875], [6.573, 4.87, 8.701], [2.074, 9.091, 7.786], [6.067, 0.442, 11.193], [3.542, 0.443, 11.231], [2.094, 1.733, 12.855], [5.583, 0.183, 15.561], [3.588, 1.008, 12.784], [6.244, 4.941, 7.094], [4.938, 7.596, 7.136], [1.471, 7.997, 8.781], [6.199, 8.6, 7.408], [1.042, 6.544, 6.257], [1.518, 5.007, 5.973], [0.704, 3.779, 6.693], [9.697, 9.061, 21.334], [4.654, 2.601, 21.575], [6.383, 6.474, 23.71], [9.883, 3.951, 23.52], [6.367, 3.802, 21.377], [8.133, 5.358, 24.002], [8.129, 9.238, 25.456], [8.081, 10.327, 21.859], [6.383, 3.949, 23.518], [9.861, 4.882, 19.97], [2.882, 6.473, 23.711], [6.412, 2.509, 19.799], [4.632, 5.359, 24.002], [1.131, 0.111, 23.988], [8.136, 6.799, 25.522], [8.155, 5.131, 21.842], [9.882, 1.23, 23.702], [4.768, 0.905, 17.961], [7.845, 7.929, 20.926], [10.018, 2.429, 19.643], [4.582, 5.101, 21.883], [4.63, 9.238, 25.459], [4.633, 6.798, 25.525], [1.184, 5.048, 21.77], [6.38, 9.202, 23.506], [4.631, 3.985, 25.471], [9.883, 6.476, 23.7], [4.63, 1.543, 25.516], [9.883, 9.204, 23.504], [6.383, 7.948, 25.092], [4.491, 6.416, 20.208], [4.675, 10.428, 21.768], [2.882, 9.199, 23.505], [8.277, 6.16, 20.034], [9.973, 3.548, 21.47], [1.194, 2.406, 21.607], [8.191, 2.595, 21.566], [1.131, 5.359, 24.0], [9.883, 7.946, 25.087], [1.133, 3.985, 25.472], [1.132, 1.542, 25.518], [3.056, 4.958, 19.824], [2.882, 7.948, 25.093], [2.882, 1.225, 23.7], [6.255, 8.03, 16.899], [4.679, 1.234, 19.884], [9.882, 2.692, 25.1], [6.382, 2.691, 25.098], [10.38, 2.986, 15.939], [1.196, 1.022, 19.948], [8.131, 3.984, 25.474], [5.237, 6.373, 15.024], [2.881, 3.949, 23.517], [4.747, 7.832, 21.7], [9.814, 10.388, 19.9], [4.631, 0.109, 23.986], [1.128, 6.797, 25.522], [6.382, 1.226, 23.704], [8.153, 1.287, 19.942], [2.935, 3.613, 21.388], [8.132, 1.542, 25.52], [3.042, 9.079, 21.391], [1.118, 9.972, 21.733], [8.293, 1.353, 17.907], [10.197, 7.402, 20.254], [1.131, 9.237, 25.458], [1.164, 5.993, 19.896], [8.132, 0.112, 23.987], [2.948, 10.371, 19.895], [6.326, 5.449, 20.04], [6.299, 9.148, 21.318], [2.882, 2.691, 25.096], [7.268, 3.88, 15.244], [2.811, 5.091, 15.315], [6.57, 10.424, 19.738], [2.538, 7.45, 20.331], [8.577, 9.846, 15.858], [7.574, 0.439, 13.4], [10.23, 2.319, 13.102], [1.209, 0.811, 17.972], [5.097, 8.265, 19.273], [5.176, 3.81, 16.97], [6.469, 5.422, 16.632], [1.11, 10.111, 15.362], [6.799, 10.267, 17.269], [1.714, 8.984, 13.647], [8.537, 0.761, 10.934], [10.084, 0.772, 16.518], [2.985, 0.305, 16.714], [9.76, 3.938, 17.857], [3.001, 2.39, 15.912], [2.899, 2.401, 19.637], [6.187, 6.065, 11.822], [8.246, 5.556, 18.064], [5.2, 8.69, 14.625], [1.09, 5.133, 18.07], [1.516, 3.361, 14.455], [5.423, 2.391, 15.268], [3.177, 4.182, 17.456], [3.792, 8.692, 16.755], [8.635, 3.737, 13.59], [8.946, 9.423, 13.777]]}, "structure_after_r2SCAN": {"cell_angstrom": [10.5, 10.5, 31.0], "elements": "O O Si O Si O O O O O Si Si O O O O O O O Si O O Si O O O O O Si O O O O Si O Si O Si O O Si O O O Si O O O Si O Si Si Si Si Si O O O O O O O O O Si Si Si Si O Si O Si Hf O O O Hf Hf O O O O O O Hf Hf O O O O O O O O O O O O O O O Hf Hf O O Hf Hf O O Hf Hf O O O Hf O O Hf Hf Hf O Hf O O O O O Hf O O Hf Hf O Hf O O O O Hf Hf O O Hf Hf O O O O O O O O O O Dy O Dy Dy O Dy Dy Dy O O O O Dy O Dy Dy Dy O Dy Dy", "tags": "000100110111100000111011001101010000010101100100101111111100111110000000112212212121222121111221222222112111122221221122112121122211211112121112111111111111111111111111111111", "positions_angstrom": [[3.497, 2.172, 6.573], [4.709, 10.22, 8.9], [0.591, 2.062, 8.935], [7.398, 2.578, 9.509], [2.102, 1.363, 6.583], [1.678, 7.81, 5.475], [0.802, 1.944, 10.538], [4.103, 4.761, 12.967], [9.574, 1.588, 8.591], [0.516, 10.157, 12.103], [6.025, 3.385, 9.442], [10.287, 6.054, 12.268], [5.281, 3.774, 10.799], [1.025, 2.388, 5.918], [9.637, 4.157, 6.666], [4.038, 8.484, 6.127], [7.383, 0.137, 8.542], [5.687, 0.768, 6.733], [4.835, 8.519, 10.841], [4.89, 5.095, 11.598], [10.376, 6.085, 10.625], [10.448, 8.305, 9.208], [4.86, 10.148, 10.518], [8.645, 5.757, 12.556], [1.365, 6.654, 7.856], [8.922, 6.267, 8.287], [8.184, 7.435, 10.576], [2.344, 7.951, 10.148], [2.509, 8.99, 6.233], [3.694, 10.101, 13.709], [2.26, 10.498, 5.708], [7.41, 2.7, 12.279], [4.19, 7.248, 8.504], [8.236, 1.189, 9.41], [9.948, 6.637, 5.94], [6.011, 10.142, 7.874], [7.526, 5.428, 6.246], [3.887, 7.435, 10.07], [5.747, 3.474, 6.648], [4.798, 1.97, 13.219], [4.978, 2.168, 7.188], [10.583, 7.493, 12.93], [0.434, 4.779, 12.973], [4.911, 2.234, 8.831], [9.001, 5.64, 6.795], [7.332, 8.028, 13.052], [5.216, 6.1, 6.608], [1.629, 1.094, 8.132], [0.726, 1.249, 12.016], [0.963, 3.523, 8.295], [5.038, 7.811, 17.32], [9.469, 7.025, 9.624], [7.366, 1.13, 12.003], [3.923, 5.862, 14.204], [7.537, 6.848, 11.976], [3.878, 5.982, 10.716], [4.654, 6.251, 17.609], [3.464, 7.305, 13.607], [6.573, 4.87, 8.701], [2.074, 9.091, 7.786], [6.125, 0.371, 11.185], [3.595, 0.321, 11.237], [2.206, 1.663, 12.741], [5.88, -0.045, 15.204], [3.705, 0.946, 12.762], [6.244, 4.941, 7.094], [4.938, 7.596, 7.136], [1.471, 7.997, 8.781], [6.199, 8.6, 7.408], [1.042, 6.544, 6.257], [1.518, 5.007, 5.973], [0.704, 3.779, 6.693], [9.94, 8.98, 20.767], [4.913, 2.485, 20.951], [6.638, 6.339, 23.137], [10.138, 3.816, 22.948], [6.632, 3.704, 20.803], [8.388, 5.224, 23.43], [8.384, 9.103, 24.883], [8.327, 10.242, 21.285], [6.638, 3.814, 22.946], [10.073, 4.785, 19.469], [3.138, 6.338, 23.139], [6.706, 2.443, 19.216], [4.888, 5.224, 23.429], [1.386, -0.024, 23.415], [8.391, 6.664, 24.95], [8.373, 5.031, 21.308], [10.137, 1.095, 23.129], [5.034, 0.966, 17.331], [8.094, 7.887, 20.341], [10.271, 2.328, 19.115], [4.841, 4.957, 21.339], [4.885, 9.104, 24.887], [4.888, 6.663, 24.952], [1.42, 4.918, 21.234], [6.635, 9.067, 22.934], [4.886, 3.85, 24.898], [10.138, 6.341, 23.128], [4.886, 1.408, 24.944], [10.138, 9.07, 22.932], [6.639, 7.813, 24.52], [4.714, 6.307, 19.751], [4.924, 10.332, 21.192], [3.138, 9.064, 22.933], [8.533, 6.102, 19.535], [10.239, 3.426, 20.92], [1.457, 2.272, 21.051], [8.442, 2.498, 21.02], [1.387, 5.224, 23.428], [10.138, 7.812, 24.514], [1.388, 3.85, 24.9], [1.387, 1.407, 24.946], [3.262, 4.864, 19.342], [3.138, 7.813, 24.52], [3.137, 1.091, 23.128], [6.473, 7.906, 16.53], [4.954, 1.164, 19.262], [10.138, 2.557, 24.527], [6.637, 2.557, 24.526], [10.572, 3.018, 15.498], [1.44, 0.909, 19.372], [8.386, 3.85, 24.902], [5.396, 6.214, 14.766], [3.136, 3.814, 22.944], [4.98, 7.718, 21.232], [10.066, 10.28, 19.322], [4.886, -0.025, 23.414], [1.383, 6.663, 24.95], [6.637, 1.091, 23.131], [8.414, 1.199, 19.404], [3.176, 3.474, 20.839], [8.387, 1.408, 24.948], [3.304, 8.995, 20.796], [1.384, 9.871, 21.148], [8.556, 1.304, 17.371], [10.438, 7.304, 19.749], [1.386, 9.103, 24.886], [1.382, 5.893, 19.375], [8.387, -0.022, 23.414], [3.215, 10.29, 19.279], [6.569, 5.366, 19.486], [6.512, 9.046, 20.741], [3.137, 2.557, 24.524], [7.556, 3.687, 15.25], [2.887, 5.088, 15.163], [6.806, 10.362, 19.168], [2.774, 7.351, 19.804], [8.892, 9.657, 15.533], [7.709, 0.361, 13.34], [10.29, 1.985, 13.092], [1.415, 0.739, 17.409], [5.318, 8.263, 18.892], [5.305, 3.743, 16.754], [6.615, 5.332, 16.408], [1.243, 9.931, 14.929], [7.161, 10.062, 16.816], [1.891, 8.811, 13.249], [8.569, 0.718, 10.905], [10.311, 0.763, 15.958], [3.154, 0.14, 16.157], [9.851, 3.854, 17.363], [3.176, 2.298, 15.566], [3.119, 2.325, 19.044], [6.194, 6.013, 11.802], [8.509, 5.593, 17.589], [5.401, 8.538, 14.322], [1.249, 4.995, 17.605], [1.772, 3.383, 14.162], [5.658, 2.204, 15.233], [3.272, 3.947, 17.148], [4.001, 8.588, 16.381], [8.858, 3.584, 13.556], [9.142, 9.337, 13.455]]}, "notes_on_the_results": {"known_limit": "Where our DFT code holds a lanthanide's 4f shell in the core, it uses pslibrary's PAW files with an added f projector. That projector was set by agreement with VASP, so a repeat in VASP isn't wholly independent. "}, "run_times": ["melt and quench of 2 cells with the learned potential PET-MAD, 64 runs (174 atoms): 2,479 to 5,408 s each on 4 vCPUs (AMD EPYC, Intel Xeon).", "r²SCAN relaxation in our DFT code, 127 runs (174 atoms): 151 to 1,354 s each on 16 vCPUs (AMD EPYC, Intel Xeon).", "HSE06 single point in our DFT code, 4 runs (174 atoms): 646 to 1,273 s each on 16 vCPUs (AMD EPYC, Intel Xeon)."]}